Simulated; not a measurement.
{"formula": "VSe2", "space_group": "C2/m", "property": "the optical frequencies, with the atoms that move in each", "method": {"name": "lattice dynamics at Γ, starting from the crystal as relaxed in PBE+U (U = 2.4 eV on V)", "program": "our DFT code", "run_in": "PBE+U", "as_run": ["Our DFT code calculated the vibrations at Γ by perturbation theory in PBE+U, for the relaxed crystal, in its magnetic order."], "in_general": "The harmonic frequencies at the zone centre of the primitive cell are calculated in the ground state's own method and magnetic order, for a metal or an insulator. They leave out the longitudinal shift, anharmonicity and the rest of the zone, so they can't show that a crystal is stable. Against 15 or more crystals' measurements, r²SCAN's and HSE06's highest frequency was typically 2 or 3% off, more if soft. Our DFT code gives the force constants, or VASP the forces on displaced atoms, from which our own scripts take them. The scripts impose the crystal's symmetry and the acoustic sum rule, and find the modes."}, "notes": ["Our DFT code calculated the vibrations at Γ by perturbation theory in PBE+U, for the relaxed crystal, in its magnetic order."], "structure": {"cell": {"a": 5.843, "b": 3.583, "c": 6.978, "beta": 90.06}, "sites": [["V", "2a", 0, 0, 0], ["Se", "4i", 0.333, 0, 0.7774]], "relaxed_in": "PBE+U (U = 2.4 eV on V)", "starting_structure": "a calculated one from the Materials Project"}, "values": {"lowest_optical_vibration_at_Γ_in_cm⁻¹": 127, "highest_vibration_at_Γ_without_the_longitudinal_shift_in_cm⁻¹": 283}, "notes_on_the_results": {"notes": ["Optical vibrations at Γ in cm⁻¹, each with the element that has the largest share of its kinetic energy: 127 (100% Se), 130 (100% Se), 165 (76% V), 183 (100% Se), 193 (76% V), 283 (76% V).", "Each element's frequency in cm⁻¹, if one of its atoms moved in every primitive cell, all in step, with the other atoms held, as a root mean square over sites and directions: V 191 and Se 130. That leaves out the forces between an atom and its own copies, the nearest 3.4 Å away, so an atom that moved alone could be far faster. The root mean square of all the frequencies at Γ, with the three acoustic ones as zero, is 153 cm⁻¹."]}, "run_times": {"this_calculation": ["Our DFT code, PBE+U DFPT Γ-point phonons with their ground state (3 atoms, 2,888 k-points, spin-polarised): 8.4 min on 16 vCPUs (AMD EPYC)."]}}